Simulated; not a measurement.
{"formula": "BiMgF6", "space_group": "P-31c", "property": "refractive index and optical absorption", "method": {"name": "r²SCAN by independent particles, moved to HSE06's gap, without excitons, local fields, phonons or spin–orbit coupling", "program": "dft", "known_error": "We have no test on magnets, and in our tests on 54 other crystals with direct gaps over 1.2 eV, it missed the refractive index measured below the gap by 3% on average."}, "notes": ["The onsets share the error of HSE06's gap. We have no test on such magnets, and in our tests on 44 magnetic insulators of 3d metals HSE06 missed the measured gap by 0.7 eV on average.", "The remaining notes are on the crystal's structure and ground state.", "r²SCAN can choose the wrong magnetic order, or give one to a crystal that really has none."], "caution": "Some of these results are doubtful; see the notes after them.", "values": {"refractive_index_at_long_wavelengths": 1.86, "electronic_permittivity": 3.46, "refractive_index_at_589_nm": 1.23, "refractive_index_at_589_nm_by_polarisation": {"across c": 1.36, "along c": 0.91}, "birefringence_at_long_wavelengths": 0.168, "birefringence_at_589_nm": 0.453, "abbe_number": null, "onset_of_direct_absorption_at_1_per_μm_eV": 1.58, "onset_above_band_gap_eV": 0.27, "onset_of_direct_absorption_at_10_per_μm_eV": 1.58, "direct_absorption_at_589_nm_per_μm": 0, "efficiency_of_an_ideal_solar_cell_0.5_μm_thick_by_direct_absorption_percent": 9.2}, "structure": {"cell": {"a": 5.136, "c": 9.771}, "sites": [["Bi", "2b", 0, 0, 0], ["Mg", "2c", "1/3", "2/3", 0.25], ["F", "12i", 0.0281, 0.3496, 0.1291]], "relaxed_in": "r²SCAN", "starting_structure": "a calculated one from the Alexandria database"}, "ground_state": {"method": "r²SCAN", "program": "dft", "energy_above_hull_meV_per_atom": 74, "magnetic_order": "antiferromagnetic"}, "notes_on_the_results": {"notes": ["Every transition is moved up by 0.91 eV, which makes the least direct gap 1.58 eV, as in HSE06. The band gap in HSE06 is 1.31 eV, and without phonons nothing is absorbed between the two.", "The transition across r²SCAN's least direct gap, at A, is weak: its Kane energy 2|p|²/m is 0.34 eV, as a mean over polarisations (0.00 across c and 1.0 along c). No transition at that point up to 3.0 eV higher has a mean Kane energy of 1 eV. But absorption is strong just above that gap, so the transition across the least direct gap doesn't describe the edge.", "Up to 9 eV, the mean ε₂, smoothed by 0.1 eV, has 5 peaks, of which the lowest in energy and the most prominent are 1.4 at 4.0 eV, 0.88 at 5.0 eV, 4.8 at 6.4 eV and 1.9 at 8.1 eV.", "The mean index rises by 1.1024 from 656 to 486 nm, for an Abbe number of 0.2, which doesn't count, since the crystal absorbs at or near those wavelengths.", "Sunlight (AM1.5G) offers 35.7 mA/cm² above the band gap of 1.31 eV, of which a film 500 nm thick on a mirror, with no reflection at its front, absorbs 10.2 by direct transitions. With only the radiative loss of a perfect absorber with that gap, a film's efficiency would be 9.2%. That is as uncertain as the absorption near the edge.", "The shift exceeds the gap that it corrects, so the strength of the absorption near the edge is uncertain. Where that absorption is strong, the index is uncertain too, even at long wavelengths. In a magnet one shift for all transitions is crude, and those within an ion's own shell, which colour many such crystals, are missing. If p, d or f levels of Bi form a band edge, spin–orbit coupling mixes them, which can brighten a weak or forbidden transition, though not one that parity forbids.", "The remaining notes are on the crystal's structure and ground state.", "In r²SCAN, a gap as narrow as this crystal's is often half the real one, or less.", "By the formula's charges, its Bi has a partly filled s shell, so in the real crystal those ions may split into two valences, and have no moments. In our tests the lowest forms of BaBiO₃, SrBiO₃ and BiO₂ had two Bi sites and no moments."]}, "run_times": {"this_property": ["HSE06 single point with band energies (16 atoms, 48 k-points, bands at 2 k-points, spin-polarised): 46 s on 16 vCPUs (AMD EPYC).", "r²SCAN single point with independent-particle optics (16 atoms, 256 k-points, 116 bands, k·p interpolation between the k-points, spin-polarised): 28 s on 16 vCPUs (AMD EPYC).", "r²SCAN single point with independent-particle optics (16 atoms, 256 k-points, 1 k-point for the optics, 21 empty bands, spin-polarised): 24 s on 16 vCPUs (AMD EPYC).", "Together these used 26 vCPU-minutes."]}}